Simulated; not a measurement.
{"material": "amorphous SiO₂/largely crystalline HfO₂ with an oxide layer of 75% Li and 25% Th", "family": "dipole layers between amorphous silica and largely crystalline hafnia", "design": {"dopant": "Th", "codopant": "Li", "share": 75}, "added_cations_1e14_per_cm2": {"Li": 5.44, "Th": 1.81}, "method": "Learned potentials made this structure. NEP89 quenched the two films, and PET-MAD relaxed them, and then, with every mass set to 25 u, melted the middle of the stack at 5000 K, held it at 3200 K for 4.5 ps, cooled it to 1400 K in 9 ps and then to 100 K, and relaxed it. r²SCAN at 500 eV (PAW, Γ point, dipole correction) then relaxed it for up to 12 steps, towards 0.12 eV/Å. Atoms tagged 0 stayed where the potentials put them, and those tagged 2 moved as one body. The undoped stacks' and crystalline oxides' values were calculated beforehand in the DFT code, with the same PAW files. A threshold shift is the vacuum step of a blank, which is the same stack with a layer of HfO₂, less this stack's.", "check_against_measurements": "This method missed its check: for six elements, differences between mean shifts were 0.32 V off, where 0.25 was allowed and predicting no change gives 0.44. That supports a large change's direction, and not its size. The other quantities are unchecked. No measured shift was compared for Li. No measured shift was compared for Th.", "limits": "There is no silicon channel, gate metal or fixed charge, and the layer was put at the interface by hand. The potentials have no explicit long-range electrostatics. PET-MAD's energies favour large dipoles more than r²SCAN's do, so it probably exaggerates differences between layers. The slab's free faces can set its gap. The melt's height is fixed by an assumed volume for each oxide, which the added thickness mostly repeats.", "note": "This is one small glass. Its step scatters from glass to glass by 0.6 to 1.2 V, depending on the layer, so only the mean of many is a prediction. A state's shares are as the DFT code divides it among the atoms, and another division would give other shares.", "zero_of_the_shifts": "The blank only adds HfO₂ to HfO₂, which should shift nothing, yet its vacuum step lies 0.26 ± 0.05 V from that of the stack with no layer, for an unknown cause. So the zero of these shifts is unsure by about that much, and those from the blank were mostly more negative than the measured ones.", "threshold_shift_of_all_cells_V": {"mean": -0.895, "standard_error": 0.072, "cells": 128, "mean_from_the_stack_with_no_layer": -0.631}, "r2SCAN": {"vacuum_step_hafnia_less_silica_eV": -0.695, "slab_gap_eV": 4.373, "highest_filled_state_shares": {"O": 0.94, "Si": 0.01, "Hf": 0.04, "Th": 0.0, "Li": 0.01}, "lowest_empty_state_shares": {"O": 0.41, "Si": 0.0, "Hf": 0.58, "Th": 0.0, "Li": 0.0}, "threshold_shift_V": -0.321, "largest_force_left_eV_per_angstrom": 0.237, "dopants": {"Li": {"effective_coordination_number": 3.1, "oxygen_bond_angstrom": 1.931, "share_of_its_oxygens_on_Si": 0.67, "share_of_its_oxygens_on_Hf": 0.56}, "Th": {"effective_coordination_number": 5.92, "oxygen_bond_angstrom": 2.343, "share_of_its_oxygens_on_Si": 0.7, "share_of_its_oxygens_on_Hf": 0.4}}, "Si_O_Si_bridges": 40, "oxygens_on_one_Si": 16, "O_O_bonds": 0}, "structure_from_the_learned_potentials": {"cell_angstrom": [10.5, 10.5, 28.0], "elements": "O Si O O O Si Si Si Si O O Si O O O O Si O O O O O O Si O Si O O O O O Si O O O O Si O O Si O O Si O Si Si O O O Si Si Si Si O Si Si O Si O O O Si Si O O O O O O O O O O Hf O O O Hf Hf Hf O O O Hf O O O O Hf Hf Hf Hf O Hf Hf O O O O O Hf Hf O O O Hf Hf Hf O O O O O O O Hf O O O O O O O Hf O O Hf Hf Hf O O Hf O O O O Hf O O O O O O Hf O Th O Li O O Li Li O O Li Li O Th Li", "tags": "100111011111110000011000110101110111101010111000010100011101000001110001222211122121211111112122112221212221222211121112211212122111221122112212111111111111111", "positions_angstrom": [[3.254, 7.661, 10.915], [4.524, 10.298, 5.737], [1.972, 4.996, 6.283], [7.619, 2.919, 10.383], [1.954, 0.853, 14.338], [6.214, 2.311, 10.908], [3.104, 3.962, 6.853], [8.158, 5.416, 12.537], [5.929, 9.638, 10.914], [1.178, 8.785, 9.791], [8.127, 5.41, 10.885], [8.16, 7.588, 14.612], [2.018, 9.501, 12.304], [10.272, 3.835, 10.344], [4.598, 0.019, 7.375], [3.506, 0.895, 5.074], [0.924, 6.164, 6.748], [7.426, 4.479, 6.13], [9.435, 8.549, 8.447], [9.606, 7.586, 10.57], [7.272, 8.683, 11.139], [1.912, 10.171, 6.678], [0.801, 6.593, 8.317], [9.848, 1.529, 6.081], [4.399, 9.613, 16.349], [9.756, 2.96, 13.781], [3.828, 8.836, 5.513], [9.624, 9.622, 12.138], [4.62, 3.964, 6.186], [0.858, 3.096, 13.313], [4.773, 5.657, 10.233], [0.073, 7.765, 9.268], [3.237, 8.404, 8.031], [6.232, 0.715, 10.677], [4.133, 7.491, 14.888], [2.195, 5.2, 10.906], [2.417, 9.047, 10.808], [7.57, 10.186, 7.33], [7.645, 1.245, 15.764], [2.565, 8.672, 6.557], [6.553, 7.412, 14.782], [9.697, 3.078, 6.488], [5.082, 2.426, 13.81], [3.945, 5.877, 12.771], [3.449, 6.078, 11.262], [2.15, 1.126, 5.956], [9.974, 0.565, 7.394], [9.91, 5.659, 6.364], [6.497, 2.114, 6.717], [4.725, 4.346, 9.271], [7.138, 0.727, 6.146], [8.854, 9.061, 10.891], [8.919, 4.444, 6.836], [8.658, 4.427, 8.454], [4.135, 9.626, 8.66], [8.748, 4.078, 10.041], [5.448, 9.064, 9.445], [2.12, 2.451, 14.168], [6.092, 4.233, 8.332], [3.251, 10.189, 9.918], [2.488, 2.455, 6.852], [8.942, 10.105, 8.212], [6.124, 3.7, 6.789], [1.508, 7.546, 6.074], [8.492, 1.073, 5.302], [6.627, 5.379, 12.946], [8.778, 10.348, 9.812], [8.757, 6.735, 13.318], [3.309, 4.565, 8.318], [6.03, 0.002, 5.201], [0.724, 1.404, 5.224], [4.897, 2.985, 10.154], [3.583, 2.977, 21.109], [5.333, 4.094, 21.39], [0.086, 5.504, 20.908], [5.327, 5.465, 22.859], [5.601, 6.959, 18.676], [8.414, 2.65, 16.946], [5.257, 7.767, 16.69], [7.086, 1.511, 22.499], [7.084, 0.254, 20.917], [2.0, 3.21, 15.557], [1.832, 0.215, 22.871], [5.225, 5.821, 14.286], [7.081, 8.228, 21.1], [6.542, 2.029, 17.882], [0.476, 7.188, 17.713], [10.446, 4.316, 17.371], [1.743, 8.578, 17.281], [5.306, 3.61, 17.001], [10.36, 5.645, 18.847], [1.729, 3.386, 17.483], [3.572, 5.505, 20.908], [7.114, 5.537, 18.81], [8.837, 4.093, 21.393], [8.83, 5.468, 22.86], [3.483, 4.373, 17.468], [5.356, 4.38, 19.169], [8.839, 0.215, 22.869], [5.334, 0.216, 22.873], [5.331, 9.346, 21.4], [3.791, 5.787, 18.828], [3.58, 0.253, 20.916], [4.379, 1.917, 16.66], [0.086, 2.978, 21.11], [3.577, 6.756, 22.493], [1.834, 4.095, 21.396], [0.109, 0.355, 18.821], [0.085, 0.256, 20.912], [0.08, 8.23, 21.103], [5.337, 2.658, 22.919], [1.826, 7.908, 22.923], [8.779, 4.401, 19.37], [7.332, 4.356, 17.149], [8.539, 9.159, 14.59], [3.585, 1.508, 22.499], [9.047, 4.11, 12.873], [8.87, 7.024, 15.96], [6.869, 9.124, 17.113], [1.836, 2.658, 22.927], [5.331, 7.906, 22.921], [1.715, 8.816, 15.241], [5.42, 3.668, 14.834], [7.078, 6.758, 22.489], [3.326, 7.37, 17.658], [7.076, 5.504, 20.904], [5.863, 0.599, 16.513], [8.832, 9.346, 21.396], [0.086, 1.507, 22.5], [9.163, 1.69, 18.464], [5.015, 9.429, 12.204], [8.795, 8.53, 17.49], [7.088, 2.979, 21.106], [8.827, 7.908, 22.92], [5.344, 0.913, 14.418], [1.797, 4.802, 19.21], [1.829, 9.346, 21.397], [3.579, 8.229, 21.109], [6.035, 2.556, 12.503], [10.391, 9.786, 17.013], [1.83, 5.466, 22.87], [8.835, 2.658, 22.926], [8.994, 9.489, 19.258], [0.08, 6.76, 22.493], [9.422, 3.408, 15.286], [0.126, 9.971, 14.0], [1.5, 1.695, 18.332], [7.447, 1.47, 19.45], [3.526, 2.648, 13.371], [1.662, 9.446, 19.117], [1.211, 4.731, 9.489], [6.562, 6.612, 10.527], [8.6, 6.87, 18.655], [9.408, 1.414, 13.579], [9.618, 5.25, 15.874], [7.734, 0.559, 14.039], [5.299, 5.715, 16.38], [3.692, 9.498, 14.051], [0.911, 4.182, 11.746]]}, "structure_after_r2SCAN": {"cell_angstrom": [10.5, 10.5, 28.0], "elements": "O Si O O O Si Si Si Si O O Si O O O O Si O O O O O O Si O Si O O O O O Si O O O O Si O O Si O O Si O Si Si O O O Si Si Si Si O Si Si O Si O O O Si Si O O O O O O O O O O Hf O O O Hf Hf Hf O O O Hf O O O O Hf Hf Hf Hf O Hf Hf O O O O O Hf Hf O O O Hf Hf Hf O O O O O O O Hf O O O O O O O Hf O O Hf Hf Hf O O Hf O O O O Hf O O O O O O Hf O Th O Li O O Li Li O O Li Li O Th Li", "tags": "100111011111110000011000110101110111101010111000010100011101000001110001222211122121211111112122112221212221222211121112211212122111221122112212111111111111111", "positions_angstrom": [[3.252, 7.72, 10.988], [4.524, 10.298, 5.737], [1.972, 4.996, 6.283], [7.649, 2.949, 10.331], [1.897, 1.131, 14.488], [6.243, 2.366, 10.857], [3.104, 3.962, 6.853], [8.207, 5.523, 12.547], [5.971, 9.707, 10.898], [1.195, 8.786, 9.82], [8.228, 5.417, 10.904], [8.303, 7.737, 14.618], [2.079, 9.685, 12.303], [10.309, 3.816, 10.334], [4.598, 0.019, 7.375], [3.506, 0.895, 5.074], [0.924, 6.164, 6.748], [7.426, 4.479, 6.13], [9.435, 8.549, 8.447], [9.609, 7.627, 10.591], [7.32, 8.806, 11.207], [1.912, 10.171, 6.678], [0.801, 6.593, 8.317], [9.848, 1.529, 6.081], [4.454, 9.834, 16.387], [9.853, 3.071, 13.813], [3.828, 8.836, 5.513], [9.768, 9.678, 12.129], [4.62, 3.964, 6.186], [0.933, 3.251, 13.291], [4.748, 5.679, 10.242], [0.074, 7.784, 9.287], [3.237, 8.404, 8.031], [6.257, 0.779, 10.622], [4.481, 7.855, 14.663], [2.184, 5.258, 10.878], [2.43, 9.117, 10.829], [7.57, 10.186, 7.33], [7.809, 1.44, 15.792], [2.565, 8.672, 6.557], [6.838, 7.204, 15.103], [9.697, 3.078, 6.488], [5.231, 2.557, 13.773], [3.922, 5.878, 12.789], [3.432, 6.125, 11.273], [2.15, 1.126, 5.956], [9.974, 0.565, 7.394], [9.91, 5.659, 6.364], [6.497, 2.114, 6.717], [4.721, 4.372, 9.266], [7.138, 0.727, 6.146], [8.907, 9.129, 10.933], [8.919, 4.444, 6.836], [8.658, 4.427, 8.454], [4.135, 9.626, 8.66], [8.789, 4.089, 10.037], [5.459, 9.099, 9.452], [2.225, 2.678, 14.176], [6.092, 4.233, 8.332], [3.238, 10.224, 9.884], [2.488, 2.455, 6.852], [8.942, 10.105, 8.212], [6.124, 3.7, 6.789], [1.508, 7.546, 6.074], [8.492, 1.073, 5.302], [6.63, 5.723, 12.778], [8.824, 10.378, 9.808], [8.861, 6.791, 13.361], [3.309, 4.565, 8.318], [6.03, 0.002, 5.201], [0.724, 1.404, 5.224], [4.895, 3.011, 10.141], [3.77, 3.472, 21.025], [5.52, 4.588, 21.306], [0.273, 5.998, 20.824], [5.514, 5.959, 22.775], [5.757, 7.223, 18.477], [8.485, 2.923, 16.911], [5.372, 8.006, 16.599], [7.273, 2.005, 22.416], [7.271, 0.749, 20.834], [2.317, 3.717, 15.385], [2.019, 0.709, 22.788], [5.257, 5.994, 14.244], [7.268, 8.722, 21.017], [6.586, 2.289, 17.827], [0.588, 7.83, 17.835], [10.646, 4.99, 17.187], [1.999, 9.034, 17.248], [5.368, 3.803, 16.899], [10.523, 6.16, 18.755], [1.782, 3.846, 17.279], [3.758, 5.999, 20.825], [7.287, 5.841, 18.714], [9.024, 4.587, 21.309], [9.017, 5.962, 22.776], [3.648, 4.259, 17.778], [5.581, 4.742, 19.167], [9.026, 0.71, 22.786], [5.521, 0.71, 22.789], [5.518, 9.84, 21.316], [3.942, 6.022, 18.7], [3.767, 0.748, 20.832], [4.531, 2.109, 16.384], [0.273, 3.472, 21.027], [3.764, 7.25, 22.41], [2.021, 4.59, 21.313], [0.224, 0.767, 18.709], [0.272, 0.75, 20.828], [0.266, 8.724, 21.02], [5.524, 3.152, 22.836], [2.013, 8.403, 22.84], [8.987, 4.819, 19.267], [7.382, 4.646, 17.025], [8.398, 9.338, 14.402], [3.772, 2.003, 22.416], [8.95, 4.174, 13.03], [9.346, 7.466, 15.836], [6.993, 9.362, 17.012], [2.023, 3.152, 22.843], [5.518, 8.4, 22.838], [1.889, 9.063, 15.2], [5.578, 3.857, 14.715], [7.265, 7.253, 22.405], [3.389, 7.63, 17.596], [7.263, 5.998, 20.82], [6.015, 0.797, 16.489], [9.018, 9.84, 21.312], [0.272, 2.001, 22.416], [9.238, 2.12, 18.497], [5.013, 9.556, 12.162], [8.989, 8.904, 17.416], [7.274, 3.473, 21.022], [9.014, 8.402, 22.837], [5.625, 1.049, 14.339], [1.926, 5.271, 19.1], [2.016, 9.84, 21.313], [3.766, 8.723, 21.026], [6.119, 2.708, 12.431], [10.524, 10.224, 16.87], [2.017, 5.96, 22.787], [9.022, 3.153, 22.843], [9.162, 9.905, 19.156], [0.266, 7.254, 22.41], [9.736, 3.488, 15.37], [0.129, 10.126, 14.067], [1.443, 2.117, 17.928], [7.532, 1.992, 19.439], [3.646, 2.595, 13.356], [1.878, 10.005, 19.032], [1.187, 4.813, 9.462], [6.466, 6.43, 10.864], [8.693, 7.254, 18.519], [9.454, 1.546, 13.571], [9.86, 5.58, 15.642], [7.728, 0.7, 14.021], [4.967, 5.849, 16.324], [3.747, 9.844, 14.003], [1.059, 4.054, 11.626]]}, "run_times": ["melt and quench of 2 cells with the learned potential PET-MAD, 64 runs (159 atoms): 2,558 to 6,768 s each on 4 vCPUs (AMD EPYC, Intel Xeon).", "r²SCAN relaxation, 128 runs (159 atoms): 116 to 1,027 s each on 16 vCPUs (AMD EPYC, Intel Xeon).", "HSE06 single point, 4 runs (159 atoms): 545 to 753 s each on 16 vCPUs (Intel Xeon)."]}